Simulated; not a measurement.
{"formula": "AgIn2SbTe2", "space_group": "Cmc2_1", "property": "point defect", "of": {"defect": "Sb on Te's site"}, "method": {"name": "DD-RSH-CAM supercell at one k-point, with the atoms held where r²SCAN+rVV10 left them after a search in PBEsol, and corrected for its size", "program": "VASP 6.6.1, with our DFT code for the band gap and the permittivities, and pydefect 0.10.1 for the correction"}, "notes": ["Charges from +1 to −1 were calculated, in a supercell of 48 atoms whose images lie 10.9 Å apart. There, at one mean-value k-point, away from Γ, VASP relaxed eight defect structures with PBEsol, and then, with r²SCAN+rVV10, the best at each charge that the defect held. A relaxation stops, often at its first step in the second functional, once it is predicted to gain under 4 meV more in the first or 8 meV in the second, and that gain is counted. One that runs out of steps may have up to 50 meV left. The size correction (after Kumagai and Oba) uses a static permittivity of 13.1 to 16.0 by axis, from our DFT code's perturbation theory with r²SCAN. That functional gives this crystal a direct gap of only 0.37 eV, so the permittivity is a rough one, from a coarse k-mesh that avoids the points of high symmetry.", "Only the nearest neighbours are listed, so longer bonds may be left out.", "A shallow level's depth isn't the hybrid's own, since the model takes its mass and permittivity from the study in r²SCAN.", "The remaining notes are on the crystal's structure and ground state.", "r²SCAN+rVV10 puts Cu's and Ag's filled d levels too high, so such a compound's gap is typically 0.6 to 1.1 eV too narrow, and can close."], "caution": "Some of these results are doubtful; see the notes after them.", "structure": {"cell": {"a": 13.727, "b": 7.895, "c": 7.571}, "sites": [["Ag", "4a", 0, 0.1789, 0], ["In", "8b", 0.154, 0.3202, 0.4859], ["Sb", "4a", 0, 0.1376, 0.3532], ["Te", "8b", 0.168, 0.3369, 0.8666]], "relaxed_in": "r²SCAN+rVV10", "starting_structure": "a calculated one from the Alexandria database"}, "values": {"host_band_gap_eV": 0.55, "stable_charges": [0, -1], "transition_levels": [{"charges": "0/-1", "above_valence_band_eV": 0.07, "below_conduction_band_eV": 0.48, "kind": "shallow acceptor"}]}, "ground_state": {"method": "r²SCAN+rVV10", "program": "our DFT code", "energy_above_hull_meV_per_atom": 85, "magnetic_order": "none"}, "notes_on_the_results": {"notes": ["Those differ slightly, which adds to the error of any difference between the runs, and can by itself fail a check.", "VASP then ran DD-RSH-CAM on three of the defect's structures and on the perfect cell, with the atoms held. Those are the states that were stable in r²SCAN or might become so, and the hybrid hasn't tested any other charge. The valence-band top is the perfect cell's highest level, moved by r²SCAN's step from its k-point to the true top, and the gap of 0.5 eV is DD-RSH-CAM's by our DFT code. These values leave out spin–orbit coupling, which narrows the ground state's gap by 0.08 eV. DD-RSH-CAM's share of exact exchange falls from 100% at short range to 8% at long range, which is the inverse of the crystal's electronic permittivity, and is half way between at 0.4 Å.", "As the Fermi level rises through the gap, the defect's charge goes from 0 to −1. (0/−1) is shallow: no deeper state of its hole was found, and a hydrogen-like model with a calculated band mass of 1 free-electron masses binds it by roughly 0.068 eV. No positive state was found to be stable in the gap (though the crossing (+1/−1) lies only 0.17 eV inside the valence band).", "Counting from the valence-band top, the study from r²SCAN+rVV10's energies, in HSE06's gap of 0.5 eV, has (0/−1) shallow, about 0.068 eV from the valence-band top by a hydrogen-like model.", "At a charge of −1, it has 1 Ag at 2.73 Å and 3 In at 2.77 to 2.81 Å, where Te had 1 Ag at 2.81 Å and 3 In at 2.86 to 2.89 Å."], "on_the_method": {"known_error": "This sort of defect wasn't checked systematically, but donors' levels deeper than 0.1 eV were 0.4 eV from measured ones on average, and anion vacancies' 0.2 eV."}}, "run_times": {"this_property": ["Our DFT code, r²SCAN DFPT permittivity and Born charges with their ground state (12 atoms, 96 k-points, further k-points of its own for the field's response): 6.6 min on 16 vCPUs (Intel Xeon).", "Our DFT code, RPA@r²SCAN dielectric matrix at one q-point with its ground state (12 atoms, 1 k-point, 1,711 empty bands, 150 eV screening cutoff): 54 s on 16 vCPUs (Intel Xeon).", "Our DFT code, DD-RSH-CAM single point, 2 runs (12 atoms, 36 k-points): 3.5 to 3.8 min each on 16 vCPUs (Intel Xeon).", "Our DFT code, DD-RSH-CAM's screened stand-in single point with band energies, 2 runs (12 atoms, 36 k-points): 4.0 min (bands at 3 k-points) and 4.4 min (bands at 4 k-points) on 16 vCPUs (Intel Xeon).", "Our DFT code, r²SCAN single point, 2 runs (12 atoms): 17 s (3×3×3 k-mesh) and 32 s (96 k-points) on 4 vCPUs (AMD EPYC).", "Our DFT code, r²SCAN single point with band energies (12 atoms, 72 k-points, bands at 76 k-points): 24 s on 16 vCPUs (AMD EPYC).", "Our DFT code, r²SCAN single point with band energies, 5 runs (12 atoms, 72 k-points): from 34 s (bands at 7 k-points) to 37 s (bands at 10 k-points) on 4 vCPUs (AMD EPYC), summing to 2.9 min.", "Our DFT code, HSE06 single point with band energies, 2 runs (12 atoms, 36 k-points): 3.8 min (bands at 4 k-points) and 5.8 min (bands at 3 k-points) on 16 vCPUs (Intel Xeon).", "Our DFT code, HSE06 single point (12 atoms, 36 k-points): 4.2 min on 16 vCPUs (Intel Xeon).", "Our DFT code, r²SCAN single point with band energies (12 atoms, 60 k-points, bands at 4 k-points): 22 s on 4 vCPUs (Intel Xeon).", "Our DFT code, r²SCAN DFPT permittivity and Born charges with their ground state (12 atoms, 3×3×3 k-mesh): 3.1 min on 16 vCPUs (AMD EPYC).", "Our DFT code, r²SCAN DFPT Γ-point phonons with their ground state (12 atoms, 3×3×3 k-mesh): 54 min on 16 vCPUs (Intel Xeon).", "pydefect, finite-size charge corrections, 10 runs: 2 to 3 s each on 4 vCPUs, summing to 24 s.", "Its runs, timed or not, include those on the perfect crystal, and the semilocal search for the defect's structures."]}}